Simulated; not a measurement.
{"formula": "CsRb2KAu4", "space_group": "R-3m", "property": "refractive index and optical absorption", "method": {"name": "r²SCAN by independent particles, moved to HSE06's gap, without excitons, local fields, phonons or spin–orbit coupling", "program": "dft", "known_error": "In our tests on 54 crystals with direct gaps over 1.2 eV, it missed the refractive index measured below the gap by 3% on average, while Abbe numbers were about a quarter too high, and absorption near the edge was often only half the measured."}, "notes": ["The remaining notes are on the crystal's structure and ground state.", "In an intermetallic compound, boride, carbide or silicide of a transition metal, the gap in r²SCAN can be too wide as well as too narrow."], "caution": "Some of these results are doubtful; see the notes after them.", "structure": {"cell": {"a": 5.797, "c": 28.512}, "sites": [["Cs", "3a", 0, 0, 0], ["Rb", "6c", 0, 0, 0.2495], ["K", "3b", 0, 0, 0.5], ["Au", "6c", 0, 0, 0.1286], ["Au", "6c", 0, 0, 0.38]], "relaxed_in": "r²SCAN", "starting_structure": "a calculated one from the Alexandria database"}, "values": {"refractive_index_at_long_wavelengths": 2.56, "electronic_permittivity": 6.53, "refractive_index_at_589_nm": 3.34, "refractive_index_at_589_nm_by_polarisation": {"across c": 3.34, "along c": 3.33}, "birefringence_at_long_wavelengths": 0.007, "birefringence_at_589_nm": 0.017, "abbe_number": null, "onset_of_direct_absorption_at_1_per_μm_eV": 1.74, "onset_above_band_gap_eV": 1.36, "onset_of_direct_absorption_at_10_per_μm_eV": 2.14, "direct_absorption_at_589_nm_per_μm": 8.7, "efficiency_of_an_ideal_solar_cell_0.5_μm_thick_by_direct_absorption_percent": 2.2}, "ground_state": {"method": "r²SCAN", "program": "dft", "energy_above_hull_meV_per_atom": 30, "magnetic_order": "none"}, "notes_on_the_results": {"notes": ["Every transition is moved down by 0.10 eV, which makes the least direct gap 1.72 eV, as in HSE06. The band gap in HSE06 is 0.38 eV, and without phonons nothing is absorbed between the two.", "The transition across r²SCAN's least direct gap, at Γ, is allowed: its Kane energy 2|p|²/m is 12.34 eV, as a mean over polarisations (12 across c and 13 along c). That is summed over the 3 transitions within about 0.03 eV of the lowest.", "Up to 9 eV, the mean ε₂, smoothed by 0.1 eV, has peaks of 10 at 3.4 eV and 2.3 at 8.1 eV.", "Light of 589 nm lies above the direct gap, so the index there is the real part of a complex one, which we haven't tested and which can change fast with the wavelength. The mean index rises by 0.1055 from 656 to 486 nm, for an Abbe number of 22.1, which doesn't count, since the crystal absorbs at or near those wavelengths.", "Sunlight (AM1.5G) offers 67.2 mA/cm² above the band gap of 0.38 eV, of which a film 500 nm thick on a mirror, with no reflection at its front, absorbs 21.0 by direct transitions. With only the radiative loss of a perfect absorber with that gap, a film's efficiency would be 2.2%. With so indirect a gap a real film also absorbs with a phonon's help, as silicon does, and could be far more efficient.", "Spin–orbit coupling, which is left out, narrows the least direct gap by 0.45 eV, and may move the onsets by as much. The absorption at 589 nm could then be much stronger. A solar cell's efficiency could be far from this one.", "The onsets share the error of HSE06's gap. In our tests on 27 semiconductors to which it gave under 1 eV, HSE06 missed the measured gap by 0.2 eV on average."]}, "run_times": {"this_property": ["HSE06 single point (8 atoms, 64 k-points): 17 s on 16 vCPUs (Intel Xeon).", "r²SCAN single point with independent-particle optics (8 atoms, 108 k-points, 104 bands, k·p interpolation between the k-points): 93 s on 4 vCPUs (Intel Xeon).", "r²SCAN single point with independent-particle optics (8 atoms, 108 k-points, 1 k-point for the optics, 17 empty bands): 20 s on 4 vCPUs (Intel Xeon).", "Together these used 12 vCPU-minutes."]}}